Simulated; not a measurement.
{"material": "amorphous SiO₂/largely crystalline HfO₂ with an oxide layer of Ce", "family": "dipole layers between amorphous silica and largely crystalline hafnia", "design": {"dopant": "Ce", "codopant": null, "share": 50}, "added_cations_1e14_per_cm2": {"Ce": 7.26}, "method": "Learned potentials made this structure. NEP89 quenched the two films, and PET-MAD relaxed them, and then, with every mass set to 25 u, melted the middle of the stack at 5000 K, held it at 3200 K for 4.5 ps, cooled it to 1400 K in 9 ps and then to 100 K, and relaxed it. r²SCAN at 500 eV (PAW, Γ point, dipole correction) then relaxed it for up to 12 steps, towards 0.12 eV/Å. Atoms tagged 0 stayed where the potentials put them, and those tagged 2 moved as one body. The undoped stacks' and crystalline oxides' values were calculated beforehand in the DFT code, with the same PAW files. A threshold shift is the vacuum step of a blank, which is the same stack with a layer of HfO₂, less this stack's.", "check_against_measurements": "This method missed its check: for six elements, differences between mean shifts were 0.32 V off, where 0.25 was allowed and predicting no change gives 0.44. That supports a large change's direction, and not its size. The other quantities are unchecked. No measured shift was compared for Ce.", "limits": "There is no silicon channel, gate metal or fixed charge, and the layer was put at the interface by hand. The potentials have no explicit long-range electrostatics. PET-MAD's energies favour large dipoles more than r²SCAN's do, so it probably exaggerates differences between layers. The slab's free faces can set its gap. The melt's height is fixed by an assumed volume for each oxide, which the added thickness mostly repeats.", "note": "This is one small glass. Its step scatters from glass to glass by 0.6 to 1.2 V, depending on the layer, so only the mean of many is a prediction. A state's shares are as the DFT code divides it among the atoms, and another division would give other shares.", "zero_of_the_shifts": "The blank only adds HfO₂ to HfO₂, which should shift nothing, yet its vacuum step lies 0.26 ± 0.05 V from that of the stack with no layer, for an unknown cause. So the zero of these shifts is unsure by about that much, and those from the blank were mostly more negative than the measured ones.", "threshold_shift_of_all_cells_V": {"mean": -0.481, "standard_error": 0.057, "cells": 124, "mean_from_the_stack_with_no_layer": -0.22}, "r2SCAN": {"vacuum_step_hafnia_less_silica_eV": -0.52, "slab_gap_eV": 1.449, "highest_filled_state_shares": {"Si": 0.0, "O": 0.95, "Hf": 0.04, "Ce": 0.0}, "lowest_empty_state_shares": {"Si": 0.0, "O": 0.04, "Hf": 0.0, "Ce": 0.96}, "threshold_shift_V": -1.454, "largest_force_left_eV_per_angstrom": 0.045, "dopants": {"Ce": {"effective_coordination_number": 5.3, "oxygen_bond_angstrom": 2.231, "share_of_its_oxygens_on_Si": 0.26, "share_of_its_oxygens_on_Hf": 0.65}}, "Si_O_Si_bridges": 42, "oxygens_on_one_Si": 12, "O_O_bonds": 0}, "structure_from_the_learned_potentials": {"cell_angstrom": [10.5, 10.5, 30.0], "elements": "Si Si O O O Si O Si Si O O Si O O Si O O O O O O Si O O Si Si Si Si O O O Si O O O O Si O Si O O O O O Si O O O Si O O Si O Si O O Si O O O Si O Si O O O O O Si O Si O O O O Hf O Hf O Hf O O Hf O Hf Hf O O Hf O O O Hf O Hf O Hf O O O Hf O Hf O Hf Hf O Hf O O O O O O O O O O O O Hf O O O O Hf Hf O O Hf O O O Hf Hf Hf O Hf O O Hf O O O O O Ce O O O O Ce Ce Ce O Ce O O Ce O Ce O O O O O O Ce", "tags": "011011000100011110110110101111011001110111111100100100111010000011000100212111112222122221121212211111221112212111212121221212121222212221112211111111111111111111111111", "positions_angstrom": [[5.265, 9.789, 6.432], [7.584, 5.75, 9.474], [5.122, 3.292, 13.944], [4.364, 3.748, 6.837], [8.654, 5.216, 10.616], [8.661, 2.044, 15.376], [2.082, 4.79, 7.488], [4.171, 7.804, 8.445], [0.012, 1.104, 7.159], [2.896, 9.434, 12.079], [4.382, 6.175, 8.165], [0.307, 8.926, 6.167], [2.952, 1.602, 7.642], [8.233, 1.292, 12.428], [8.981, 9.317, 11.131], [8.295, 0.542, 14.837], [6.953, 6.493, 12.663], [5.263, 8.869, 7.81], [9.811, 2.84, 11.047], [9.145, 0.234, 10.348], [6.665, 4.502, 8.958], [3.57, 8.065, 11.545], [1.79, 2.938, 9.374], [0.81, 10.486, 6.271], [5.771, 2.879, 15.456], [8.231, 9.89, 6.404], [2.24, 5.191, 12.262], [6.527, 7.587, 11.578], [3.352, 4.049, 11.935], [1.41, 1.093, 12.414], [0.596, 0.721, 8.657], [7.125, 6.814, 14.252], [0.708, 2.1, 18.705], [3.448, 6.298, 5.796], [4.139, 8.991, 5.506], [9.551, 7.285, 16.993], [2.779, 0.539, 11.796], [7.596, 2.24, 9.88], [2.056, 1.378, 8.975], [2.797, 6.691, 11.919], [9.369, 8.2, 10.01], [6.005, 6.147, 15.151], [6.571, 6.845, 10.15], [7.284, 8.437, 14.459], [10.06, 4.372, 10.543], [4.069, 1.447, 12.348], [1.498, 8.148, 5.376], [10.365, 4.466, 8.964], [8.649, 1.674, 10.932], [6.758, 9.815, 5.746], [2.825, 8.132, 7.587], [6.278, 3.145, 9.786], [8.307, 6.558, 8.257], [2.994, 7.885, 5.979], [3.799, 8.109, 9.954], [2.817, 0.637, 10.166], [4.544, 3.053, 12.436], [8.932, 0.849, 6.796], [9.793, 9.382, 12.534], [9.318, 9.075, 5.478], [3.603, 5.219, 7.057], [0.397, 2.699, 7.048], [4.455, 2.186, 7.444], [5.073, 0.924, 6.606], [5.696, 3.305, 11.294], [0.757, 4.993, 11.479], [5.297, 2.321, 8.842], [10.45, 8.149, 7.586], [1.056, 3.74, 8.157], [5.095, 8.123, 12.095], [9.045, 8.014, 8.415], [8.076, 9.159, 7.837], [2.211, 5.713, 24.564], [3.948, 7.353, 18.977], [9.207, 5.713, 24.56], [2.29, 8.624, 19.326], [9.434, 9.786, 17.033], [3.969, 6.016, 20.552], [9.217, 4.61, 20.844], [7.472, 0.775, 20.451], [9.2, 2.904, 24.62], [2.206, 0.462, 24.57], [0.458, 1.754, 24.198], [0.462, 0.501, 22.614], [0.509, 0.616, 17.093], [9.214, 9.592, 23.1], [9.212, 0.464, 24.572], [0.457, 3.227, 22.812], [3.959, 7.003, 24.196], [5.65, 9.884, 20.97], [5.703, 7.142, 20.791], [5.709, 8.153, 24.623], [7.412, 5.984, 20.435], [5.704, 0.462, 24.556], [10.209, 0.753, 13.369], [7.467, 0.496, 22.614], [2.21, 4.34, 23.093], [2.194, 8.682, 17.205], [2.193, 1.93, 20.789], [5.72, 1.904, 20.701], [5.676, 3.32, 19.166], [3.958, 9.97, 18.979], [9.204, 4.338, 23.094], [7.445, 5.749, 22.614], [0.456, 6.01, 20.515], [3.978, 0.81, 20.524], [0.663, 10.065, 18.914], [5.702, 4.343, 23.097], [2.211, 2.905, 24.621], [5.305, 8.54, 17.153], [2.209, 8.155, 24.622], [2.236, 7.124, 20.821], [2.221, 9.89, 20.966], [2.241, 4.58, 20.97], [7.464, 8.473, 22.811], [9.25, 1.908, 20.469], [5.704, 5.711, 24.575], [9.245, 9.93, 20.91], [3.947, 0.494, 22.609], [9.444, 2.013, 16.801], [5.71, 9.584, 23.093], [5.702, 2.903, 24.621], [4.641, 9.568, 14.446], [3.96, 8.469, 22.803], [3.932, 2.189, 18.933], [3.954, 1.754, 24.19], [2.284, 3.355, 19.339], [3.956, 3.217, 22.796], [7.189, 7.298, 18.785], [7.458, 7.002, 24.198], [0.462, 8.473, 22.801], [0.464, 5.75, 22.609], [7.452, 3.223, 22.802], [0.457, 0.784, 20.523], [0.462, 7.007, 24.192], [2.211, 9.591, 23.095], [3.963, 5.746, 22.612], [5.687, 8.625, 19.276], [0.125, 4.685, 16.206], [9.163, 7.08, 20.552], [7.455, 1.756, 24.192], [9.214, 8.153, 24.624], [5.697, 4.565, 20.897], [0.409, 10.462, 15.023], [7.283, 9.921, 18.994], [9.804, 2.577, 14.295], [6.278, 10.395, 13.852], [5.363, 3.707, 16.787], [7.282, 4.701, 18.83], [3.22, 5.981, 16.35], [7.412, 8.968, 11.55], [5.054, 6.113, 17.043], [1.204, 6.488, 16.927], [10.292, 4.933, 14.277], [0.654, 7.41, 18.984], [9.53, 8.521, 15.245], [5.511, 1.271, 15.573], [8.625, 6.3, 14.547], [9.166, 3.383, 18.802], [1.854, 4.974, 13.791], [9.112, 8.553, 18.832], [7.414, 3.065, 15.311], [2.404, 0.976, 16.626], [7.335, 2.144, 18.81], [0.724, 4.766, 18.888], [3.961, 4.723, 18.943], [0.605, 7.094, 14.912], [3.907, 10.068, 16.55]]}, "structure_after_r2SCAN": {"cell_angstrom": [10.5, 10.5, 30.0], "elements": "Si Si O O O Si O Si Si O O Si O O Si O O O O O O Si O O Si Si Si Si O O O Si O O O O Si O Si O O O O O Si O O O Si O O Si O Si O O Si O O O Si O Si O O O O O Si O Si O O O O Hf O Hf O Hf O O Hf O Hf Hf O O Hf O O O Hf O Hf O Hf O O O Hf O Hf O Hf Hf O Hf O O O O O O O O O O O O Hf O O O O Hf Hf O O Hf O O O Hf Hf Hf O Hf O O Hf O O O O O Ce O O O O Ce Ce Ce O Ce O O Ce O Ce O O O O O O Ce", "tags": "011011000100011110110110101111011001110111111100100100111010000011000100212111112222122221121212211111221112212111212121221212121222212221112211111111111111111111111111", "positions_angstrom": [[5.265, 9.789, 6.432], [7.584, 5.748, 9.476], [5.178, 3.287, 13.925], [4.364, 3.748, 6.837], [8.652, 5.218, 10.612], [8.727, 2.087, 15.395], [2.082, 4.79, 7.488], [4.171, 7.804, 8.445], [0.012, 1.104, 7.159], [2.973, 9.441, 12.072], [4.382, 6.175, 8.165], [0.307, 8.926, 6.167], [2.952, 1.602, 7.642], [8.204, 1.335, 12.466], [8.95, 9.35, 11.135], [8.328, 0.581, 14.89], [7.15, 6.589, 12.698], [5.263, 8.869, 7.81], [9.809, 2.854, 11.058], [9.131, 0.278, 10.377], [6.665, 4.502, 8.958], [3.586, 8.034, 11.558], [1.794, 2.937, 9.372], [0.81, 10.486, 6.271], [5.837, 2.944, 15.445], [8.231, 9.89, 6.404], [2.16, 5.223, 12.323], [6.559, 7.592, 11.595], [3.284, 4.071, 12.06], [1.443, 1.075, 12.402], [0.596, 0.721, 8.657], [7.041, 6.935, 14.3], [0.847, 2.195, 18.7], [3.448, 6.298, 5.796], [4.139, 8.991, 5.506], [9.607, 7.387, 17.141], [2.816, 0.538, 11.784], [7.554, 2.262, 9.942], [2.056, 1.378, 8.975], [2.742, 6.709, 11.946], [9.354, 8.232, 10.013], [5.742, 6.369, 15.016], [6.582, 6.831, 10.176], [7.264, 8.56, 14.433], [10.057, 4.38, 10.542], [4.084, 1.476, 12.33], [1.498, 8.148, 5.376], [10.365, 4.466, 8.964], [8.631, 1.708, 10.97], [6.758, 9.815, 5.746], [2.825, 8.132, 7.587], [6.248, 3.168, 9.795], [8.307, 6.558, 8.257], [2.994, 7.885, 5.979], [3.817, 8.093, 9.962], [2.832, 0.636, 10.155], [4.516, 3.089, 12.448], [8.932, 0.849, 6.796], [9.741, 9.42, 12.549], [9.318, 9.075, 5.478], [3.603, 5.219, 7.057], [0.397, 2.699, 7.048], [4.455, 2.186, 7.444], [5.073, 0.924, 6.606], [5.62, 3.386, 11.274], [0.747, 5.021, 11.447], [5.297, 2.321, 8.842], [10.45, 8.149, 7.586], [1.056, 3.74, 8.157], [5.096, 7.988, 12.133], [9.045, 8.014, 8.415], [8.076, 9.159, 7.837], [2.366, 5.781, 24.623], [4.098, 7.407, 19.034], [9.361, 5.781, 24.619], [2.441, 8.672, 19.383], [9.544, 9.886, 17.123], [4.118, 6.079, 20.615], [9.377, 4.665, 20.871], [7.621, 0.86, 20.512], [9.354, 2.972, 24.679], [2.36, 0.531, 24.629], [0.612, 1.823, 24.257], [0.616, 0.569, 22.673], [0.6, 0.712, 17.142], [9.368, 9.66, 23.159], [9.366, 0.532, 24.631], [0.611, 3.296, 22.871], [4.113, 7.071, 24.255], [5.777, 9.948, 21.02], [5.841, 7.209, 20.858], [5.863, 8.221, 24.682], [7.569, 6.058, 20.509], [5.859, 0.531, 24.615], [10.257, 0.765, 13.381], [7.621, 0.564, 22.673], [2.364, 4.409, 23.152], [2.357, 8.665, 17.24], [2.331, 2.003, 20.818], [5.864, 1.974, 20.788], [5.827, 3.386, 19.284], [4.101, 10.025, 19.008], [9.358, 4.406, 23.153], [7.599, 5.817, 22.673], [0.611, 6.07, 20.578], [4.125, 0.856, 20.576], [0.841, 10.151, 18.952], [5.856, 4.411, 23.156], [2.366, 2.973, 24.68], [5.465, 8.534, 17.193], [2.363, 8.223, 24.681], [2.39, 7.197, 20.885], [2.381, 9.954, 21.013], [2.392, 4.643, 21.01], [7.618, 8.542, 22.87], [9.41, 1.978, 20.48], [5.858, 5.779, 24.634], [9.407, 10.008, 20.967], [4.101, 0.562, 22.668], [9.514, 2.082, 16.811], [5.864, 9.652, 23.152], [5.856, 2.971, 24.68], [4.688, 9.701, 14.429], [4.114, 8.538, 22.862], [4.093, 2.251, 18.998], [4.108, 1.822, 24.249], [2.438, 3.422, 19.375], [4.11, 3.285, 22.854], [7.372, 7.387, 18.909], [7.612, 7.07, 24.257], [0.616, 8.542, 22.86], [0.618, 5.818, 22.668], [7.606, 3.291, 22.86], [0.61, 0.856, 20.578], [0.616, 7.075, 24.251], [2.365, 9.659, 23.154], [4.117, 5.814, 22.671], [5.844, 8.676, 19.337], [-0.043, 4.74, 16.284], [9.327, 7.14, 20.66], [7.609, 1.825, 24.251], [9.368, 8.221, 24.683], [5.852, 4.634, 20.975], [0.42, 10.501, 15.033], [7.422, 10.005, 19.07], [9.843, 2.602, 14.283], [6.332, 10.53, 13.858], [5.441, 3.834, 16.724], [7.42, 4.776, 18.894], [3.152, 5.866, 16.518], [7.364, 9.02, 11.507], [5.041, 6.179, 17.046], [1.18, 6.535, 16.988], [10.108, 5.017, 14.372], [0.8, 7.474, 19.057], [9.458, 8.614, 15.37], [5.598, 1.337, 15.607], [8.421, 6.356, 14.892], [9.303, 3.483, 18.823], [1.676, 5.045, 13.825], [9.271, 8.648, 18.97], [7.484, 3.12, 15.275], [2.485, 0.985, 16.616], [7.467, 2.224, 18.874], [0.877, 4.848, 18.919], [4.137, 4.781, 19.002], [0.464, 7.149, 14.957], [4.0, 10.066, 16.587]]}, "run_times": ["melt and quench of 2 cells with the learned potential PET-MAD, 64 runs (168 atoms): 2,114 to 5,692 s each on 4 vCPUs (AMD EPYC, Intel Xeon).", "r²SCAN relaxation, 128 runs (168 atoms): 595 to 18,327 s each on 16 vCPUs (AMD EPYC, Intel Xeon).", "HSE06 single point, 4 runs (168 atoms): 548 to 1,435 s each on 16 vCPUs (AMD EPYC, Intel Xeon)."]}